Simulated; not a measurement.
{"formula": "Cs2SO4", "space_group": "Pnma", "property": "relaxed structure and ground state", "method": {"name": "BEEF-vdW", "program": "VASP 6.6.1", "in_general": "The crystal is relaxed with density functional theory in VASP, a plane-wave PAW code, using BEEF-vdW, a nonlocal van der Waals functional that was trained on molecules, solids and surfaces, with spin. DFT starts from a learned potential's guess (PET-MAD or PET-OMat) where that lies near the starting structure, and from the starting structure too where the guess goes far. A few collinear magnetic orders are tried wherever a moment survives, and the relaxation keeps the starting symmetry unless such an order lowers it. All this is at 0 K, for perfectly ordered crystals, without zero-point energy, spin–orbit coupling or a Hubbard U. VASP gives the energies, forces and stresses, and our own optimiser moves the atoms and the cell, with the stress corrected for the finite cutoff."}, "values": {"volume_Å3_per_atom": 22.1, "density_g_per_cm3": 3.88, "formation_energy_eV_per_atom": -1.895, "band_gap_eV": 5.07, "least_direct_gap_eV": 5.07, "magnetic_order": "none"}, "structure": {"cell": {"a": 8.56, "b": 6.408, "c": 11.283}, "sites": [["Cs", "4c", 0.0077, 0.25, 0.1955], ["Cs", "4c", 0.3295, 0.25, 0.9103], ["S", "4c", 0.2607, 0.25, 0.5835], ["O", "4c", 0.2043, 0.25, 0.4573], ["O", "4c", 0.4351, 0.25, 0.587], ["O", "8d", 0.1995, 0.0589, 0.6447]], "relaxed_in": "BEEF-vdW", "starting_structure": "a measured one from the Crystallography Open Database", "before_relaxation": {"space_group": "Pnma", "cell": {"a": 8.239, "b": 6.256, "c": 10.937}, "sites": [["Cs", "4c", 0.0112, 0.25, 0.2015], ["Cs", "4c", 0.323, 0.25, 0.9094], ["S", "4c", 0.2594, 0.25, 0.5827], ["O", "4c", 0.2023, 0.25, 0.4546], ["O", "4c", 0.4374, 0.25, 0.5867], ["O", "8d", 0.1961, 0.0576, 0.6446]]}}, "measured": ["Measured at an unlisted temperature: a = 8.239 Å, b = 6.256 Å and c = 10.937 Å (Weber et al., Journal of Physics: Condensed Matter 1, 8543, 1989; COD 1530987). The relaxed volume is 9.8% larger. In the measured cell, the relaxed fractional coordinates put every atom within 0.08 Å of its measured place."], "notes_on_the_results": {"notes": ["Relaxed Cs₂SO₄: space group Pnma, 28 atoms in the primitive cell, 22.10 Å³ per atom, 3.88 g/cm³", "Neighbours: Cs1 has 9 O at 3.12 to 3.46 Å. Cs2 has 11 O at 3.26 to 3.76 Å [2 more O at 4.40 Å]. S has 4 O (1 at 1.49 and 3 at 1.50 Å). O1 has 1 S at 1.50 Å and 5 Cs at 3.12 to 3.54 Å. O2 has 1 S at 1.49 Å and 5 Cs at 3.25 to 3.76 Å. O3 has 1 S at 1.50 Å and 5 Cs at 3.21 to 3.45 Å. The shortest Cs–S distance is 3.69 Å.", "Formation energy: −1.895 eV per atom, from bcc Cs (space group Im-3m), orthorhombic S₈ (space group Fddd) and O₂ molecules.", "Magnetism: no moments survive from a start with parallel spins.", "Band gap (BEEF-vdW): 5.07 eV, direct, at Γ."]}, "run_times": {"this_calculation": ["VASP, BEEF-vdW single point, 2 runs (28 atoms): 2.9 min (36 k-points) and 3.5 min (12 k-points, spin-polarised, light settings) on 32 vCPUs.", "The learned potential PET-OMat, finite-difference Hessian to precondition DFT's relaxation (28 atoms): 8 s on 4 vCPUs (AMD EPYC).", "VASP, BEEF-vdW relaxation (28 atoms, 12 k-points, 5 steps): 6.8 min on 32 vCPUs (AMD EPYC).", "VASP, BEEF-vdW single point with band energies (28 atoms, 18 k-points, bands at 65 k-points): 4.8 min on 32 vCPUs (AMD EPYC).", "Together these used 9.6 vCPU-hours."]}}